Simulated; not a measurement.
{"formula": "Pt2Cu3Zn3", "space_group": "Pmmm", "property": "optical response and colour of a metal", "method": {"name": "r²SCAN", "program": "dft", "known_error": "In our tests on 21 metals, its reflectance near 633 nm missed the measured one by 4 percentage points in the median, but by 19 to 28 in copper, TiN and AuAl₂, and in an earlier test by 38 in VN."}, "notes": ["The spectrum is that of independent particles, without local fields or spin–orbit coupling. The free electrons' damping isn't calculated, but taken as 0.1 eV. The transitions between bands are smeared by 0.1 eV, and their lifetimes, which would smooth peaks and dips, are left out.", "A reflectance is a flat surface's at normal incidence, and the colour is that of its mirror reflection in daylight. They and ε are means over polarisations. The film is free-standing and has that mean ε, and the sunlight is AM1.5G. The sphere is far smaller than the wavelength, and a value for a range is a mean over photon energy.", "r²SCAN puts the filled d bands of Cu too high, so any transitions from them begin too low, in a true metal by some tenths of an eV.", "The lowest plasmon is taken as the first energy at which ε₁ rises through zero with an ε₂ under 2, or under 5 if that zero is sharp."], "values": {"unscreened_plasma_energy_of_free_electrons_eV": 6.64, "least_unscreened_plasma_energy_over_polarisations_eV": 5.5, "polarisation_of_plasmon_and_onset": "along c", "lowest_plasmon_eV": null, "interband_onset_eV": null, "reflectance_percent": {"450 nm": 50, "550 nm": 59, "633 nm": 69, "650 nm": 70}, "permittivity_at_633_nm": {"ε1": -11, "ε2": 12}, "interband_ε2": {"0.5 eV": 85, "0.75 eV": 52, "1 eV": 30, "1.25 eV": 19, "1.5 eV": 14, "2 eV": 11, "3 eV": 10, "5 eV": 6.7}, "plasmonic_quality_−ε1/ε2_at_633_nm": 0.88, "colour_CIELAB": {"L*": 82, "a*": 3, "b*": 10, "C*": 10}, "sunlight_absorbed_by_an_opaque_piece_percent": 29, "daylight_through_a_10_nm_film_percent": 35, "width_of_hyperbolic_range_eV": 0.0, "absorption_of_a_small_sphere_in_water_um2_per_um3": {"400 to 700 nm": 22, "700 to 1350 nm": 3.5}, "mean_interband_ε2_from_800_to_2500_nm": 36}, "structure": {"cell": {"a": 3.766, "b": 3.79, "c": 7.359}, "sites": [["Pt", "2q", 0, 0, 0.2507], ["Cu", "1e", 0, 0.5, 0], ["Cu", "2t", 0.5, 0.5, 0.246], ["Zn", "1b", 0.5, 0, 0], ["Zn", "1d", 0.5, 0, 0.5], ["Zn", "1g", 0, 0.5, 0.5]], "relaxed_in": "r²SCAN", "starting_structure": "a calculated one from the Alexandria database"}, "ground_state": {"method": "r²SCAN", "program": "dft", "energy_above_hull_meV_per_atom": 8, "magnetic_order": "none"}, "notes_on_the_results": {"notes": ["The free electrons' plasma energy is 6.64 eV (6.8 along a, 5.5 along b and 7.5 along c). The plasmon is given for light polarised along c, where the crystal conducts best. That polarisation's ε₁ first rises through zero at 9.65 eV, but with an ε₂ of 2.8 that is too damped to count as a plasmon. With such a loss a zero counts only if its width is under a fifth of its energy, and this one's width is more than that energy. That polarisation has no plasmon up to 24 eV.", "For light polarised along c, the ε₂ of the transitions between bands is already over 1 at 0.3 eV, the lowest energy that is looked at, so no onset is given.", "At 633 nm, depending on the polarisation, it reflects 69% along a, 64% along b and 73% along c, a contrast of 9 points.", "The absorption of a small sphere of it in water has no strong, clear peak between 0.5 and 5 eV, but rises to 65 μm² per μm³ by 5 eV. The sphere's plasmon needs ε₁ near −3.5 and a small ε₂."]}, "run_times": {"this_property": ["r²SCAN single point with independent-particle optics (8 atoms, 512 k-points, 112 bands, k·p interpolation between the k-points): 91 s on 4 vCPUs (AMD EPYC)."]}}